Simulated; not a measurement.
{"formula": "La3SnGe", "space_group": "Fmmm", "property": "orbital make-up of the electronic states", "method": {"name": "r²SCAN, with Löwdin's projections of the states", "program": "our DFT code", "known_error": "In our tests on 61 crystals, our DFT code and VASP agreed within 0.05 eV on a centre and 1 point on a share nine times in ten, but another choice of orbitals often changes a share by 10 to 60% of itself, and typically moves a centre by 0.1 eV, or by 0.3 for an early metal's d and 0.7 for a metal's p."}, "notes": ["Our DFT code projects the states on free atoms' orbitals, made orthogonal by Löwdin's method, and our own script averages over energy, so counts and shares are approximate.", "A shell's centre is the mean energy of the middle 80% of its filled states, over all its element's atoms, and its marks are the means around their 10% and 90% points. Its count includes its share of the bonds, so a formally empty shell has one too.", "Energies are from the Fermi level, and states are counted down to −12 eV, or −17 for La 5d, Sn 5s, Sn 5p, Ge 4s and Ge 4p. A shell may have gaps between its marks, so its centre is a mean and needn't be a level. Weight in a distant band can pull a mark far out, and the centre too.", "Densities of states are of both spins, and are converged to about 5%, except beside narrow peaks and in dips. Those at the Fermi level are averaged over about 0.1 eV, so beside a steep edge they take in its tail.", "The rest of the states lies in shells that aren't named, such as most elements' outer s, or in no orbital, as between the atoms. Most metals' empty p shells aren't projected on, so their neighbours' counts and shares take in part of that weight.", "The d shell of La is wide enough to take in part of the neighbours' states, so its weight in the filled states and at the Fermi level can be too high.", "The f shell of La is empty in the free atom, so its count is mixed in from other states, and its weight in the filled states and at the Fermi level depends much on the projection.", "These states are calculated without spin–orbit coupling, which would split Sn 5p."], "caution": "The crystal's structure or ground state is in some doubt; see the notes after the results.", "values": {"filled_shells": {"La 5d": {"electrons_per_atom": 2.1, "centre_eV": -1.85, "lower_mark_eV": -5.7, "upper_mark_eV": -0.4}, "La 4f": {"electrons_per_atom": 0.2, "centre_eV": -1.21, "lower_mark_eV": -3.5, "upper_mark_eV": -0.3}, "Sn 5s": {"electrons_per_atom": 1.4, "centre_eV": -7.34, "lower_mark_eV": -8.4, "upper_mark_eV": -5.5}, "Sn 5p": {"electrons_per_atom": 2.8, "centre_eV": -2.12, "lower_mark_eV": -3.6, "upper_mark_eV": -0.8}, "Ge 4s": {"electrons_per_atom": 1.3, "centre_eV": -8.02, "lower_mark_eV": -8.3, "upper_mark_eV": -7.3}, "Ge 4p": {"electrons_per_atom": 2.9, "centre_eV": -1.87, "lower_mark_eV": -2.9, "upper_mark_eV": -0.8}}, "states_at_the_fermi_level_per_eV_per_atom": 0.24, "mean_states_per_eV_per_atom_in_ranges_from_the_fermi_level": {"−1.5 to 0 eV": 0.66, "−0.3 to 0 eV": 0.36, "0 to 0.3 eV": 0.66, "0 to 1.5 eV": 1.42}, "shares_at_the_fermi_level_percent": {"La 5d": 68, "Ge 4p": 10, "La 4f": 9, "Sn 5p": 6, "the rest": 6}, "states_at_the_fermi_level_per_eV_per_atom_of_its_element": {"La 5d": 0.28, "La 4f": 0.038, "Sn 5s": 0.005, "Sn 5p": 0.075, "Ge 4s": 0.004, "Ge 4p": 0.12}}, "structure": {"cell": {"a": 7.55, "b": 9.754, "c": 16.432}, "sites": [["La", "8i", 0, 0, 0.1944], ["La", "16m", 0, 0.1935, 0.398], ["Sn", "8g", 0.1947, 0, 0], ["Ge", "8f", 0.25, 0.25, 0.25]], "relaxed_in": "r²SCAN", "starting_structure": "a calculated one from the Alexandria database"}, "ground_state": {"method": "r²SCAN", "program": "our DFT code", "energy_above_hull_meV_per_atom": 105, "magnetic_order": "antiferromagnetic"}, "notes_on_the_results": {"notes": ["Within 1.5 eV of the Fermi level the density of states, per eV and atom and averaged over about 0.1 eV, is highest (2.80) at the upper end of that range. Within 1.5 eV of the Fermi level it is lowest (0.24) at −0.05 eV.", "The remaining notes are on the crystal's structure and ground state.", "Only some starts reach its moments, and DFT often gives such a metal moments that the real one lacks, so this one's may not be real."]}, "run_times": {"this_property": ["Our DFT code, r²SCAN single point with density of states (10 atoms, 7×7×7 k-mesh, 12×12×12 k-mesh for the density of states, spin-polarised): 4.5 min on 16 vCPUs (Intel Xeon)."]}}